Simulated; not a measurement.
{"formula": "Th2Al2C3", "space_group": "Pnnm", "property": "plasma frequency and Fermi velocity", "method": {"name": "r²SCAN", "program": "The DFT code and BoltzTraP2 26.3.1", "known_error": "In our tests on 28 metals, its plasma frequencies missed the measured ones by 13% in the median and were mostly too high, most of all in the magnets Fe and FeSn, at 1.7 and 2.6 times the measured."}, "notes": ["BoltzTraP2 interpolated the bands from 1098 irreducible k-points. The sums over the Fermi surface are at 300 K, without spin–orbit coupling. The plasma frequency is Drude's, unscreened. All electrons are taken to have one mean free path λ, which isn't calculated. Correlations that make electrons heavier are left out."], "caution": "Some of these results are doubtful; see the notes after them.", "structure": {"cell": {"a": 5.435, "b": 11.592, "c": 3.51}, "sites": [["Th", "4g", 0.3242, 0.3506, 0], ["Al", "4g", 0.3144, 0.0851, 0], ["C", "2a", 0, 0, 0], ["C", "4g", 0.1682, 0.6878, 0]], "relaxed_in": "r²SCAN", "starting_structure": "a calculated one from the Materials Project"}, "values": {"plasma_frequency_eV": 0.47, "rms_fermi_velocity_1e5_m_per_s": 1.67, "resistivity_times_mean_free_path_1e-16_ohm_m2": 401, "lowest_plasma_frequency_eV": 0.29, "highest_plasma_frequency_eV": 0.62, "resistivity_times_mean_free_path_along_best_axis_1e-16_ohm_m2": 259, "resistivity_times_mean_free_path_along_worst_axis_1e-16_ohm_m2": 902}, "ground_state": {"method": "r²SCAN", "program": "dft", "energy_above_hull_meV_per_atom": 0, "magnetic_order": "none"}, "notes_on_the_results": {"notes": ["The plasma frequency is 0.62 eV along a, 0.45 along c and 0.29 along b, with a root mean square of 0.47. On their own k-mesh, these sums have 0.049 states per eV and atom at the Fermi level.", "The resistivity times λ is 259 × 10⁻¹⁶ Ω m² along a, 399 along c and 902 along b, with a harmonic mean of 401.", "In this method it has few carriers, whose number rests on a slight overlap of the bands, so these figures are only rough.", "The remaining notes are on the crystal's structure and ground state.", "The ground state's bands, in r²SCAN, touch or overlap only slightly, and that functional can close a real gap."]}, "run_times": {"this_property": ["r²SCAN single point with band energies, 7 runs (14 atoms, 216 k-points): from 8 s (bands at 70 k-points) to 34 s (bands at 441 k-points) on 16 vCPUs, summing to 2.1 min.", "BoltzTraP2, band interpolation and Boltzmann transport, 4 runs (14 atoms, 4 bands): from 2 s (70 irreducible k-points) to 8 s (1,098 irreducible k-points) on 4 vCPUs (AMD EPYC), summing to 15 s.", "Together these used 34 vCPU-minutes."]}}